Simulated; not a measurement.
{"formula": "Sc2Ge2O7", "space_group": "Fd-3m", "property": "dielectric response", "method": {"name": "r²SCAN perturbation theory, at 0 K", "program": "dft", "known_error": "In our tests against measurements, in r²SCAN, electronic permittivities under 5, in transition metals' compounds, were typically 10% off (4 crystals)."}, "notes": ["The indices and the reflectance, at normal incidence, hold well below the gap and above the vibrations, and the polarisability is by Clausius and Mossotti's relation.", "Tensors have x along a and y in the plane of a and b, and a Born tensor is that of the atom at its site's listed position, with a row for each direction of the field. An element's sites are numbered in the structure's order.", "The listed frequencies are harmonic, at Γ and transverse, with each degenerate set given once, and a negative one is imaginary. Stability away from Γ wasn't calculated.", "The remaining notes are on the crystal's structure and ground state.", "The gap in r²SCAN is typically 20 to 30% too narrow, by our tests."], "structure": {"origin_choice": 2, "cell": {"a": 9.607}, "sites": [["Sc", "16c", 0, 0, 0], ["Ge", "16d", 0.5, 0.5, 0.5], ["O", "8a", 0.125, 0.125, 0.125], ["O", "48f", 0.4181, 0.125, 0.125]], "relaxed_in": "r²SCAN", "starting_structure": "a calculated one from the Materials Project"}, "values": {"static_permittivity": null, "electronic_permittivity": 4.4, "ionic_permittivity": null, "refractive_index": 2.1, "principal_refractive_indices": [2.097, 2.097, 2.097], "birefringence": 0.0, "reflectance_below_the_gap": 0.126, "electronic_polarisability_Å3_per_formula_unit": 14.1, "static_permittivity_tensor": null, "electronic_permittivity_tensor": [[4.4, 0, 0], [0, 4.4, 0], [0, 0, 4.4]], "born_charges_e": [{"site": "Sc", "mean": 3.96, "tensor": [[3.96, 0.12, 0.12], [0.12, 3.96, 0.12], [0.12, 0.12, 3.96]]}, {"site": "Ge", "mean": 4.14, "tensor": [[4.14, -0.32, -0.32], [-0.32, 4.14, -0.32], [-0.32, -0.32, 4.14]]}, {"site": "O1", "mean": -2.67}, {"site": "O2", "mean": -2.25, "tensor": [[-2.2, 0, 0], [0, -2.28, -0.24], [0, -0.24, -2.28]]}], "infrared_active_frequencies_cm-1": [135, 236, 278, 388, 421, 490, 694], "permittivity_that_each_adds": null, "other_optical_frequencies_cm-1": [-23, 160, 221, 253, 261, 335, 347, 356, 388, 464, 481, 504, 570, 570, 590, 607, 806, 841], "highest_polar_longitudinal_frequency_cm-1": 776}, "measured": ["Measured on Sc2Ge2O7 (C2/m): refractive index 1.847."], "ground_state": {"method": "r²SCAN", "program": "dft", "energy_above_hull_meV_per_atom": 0, "magnetic_order": "none"}, "notes_on_the_results": {"notes": ["The static permittivity is too unsure to count as a result. A vibration at Γ is imaginary, at 23i cm⁻¹, so in r²SCAN the crystal would distort, unless zero-point motion or heat holds it. The ions' response holds only at a minimum. Moving the atoms along the vibration at 23i cm⁻¹ would lower the space group to I-42d, R32 or Ima2, or further, depending on how its components are combined. As calculated, the static permittivity would be 28.3.", "The lowest optical vibration's kinetic energy is 97% Sc, and the highest one's 100% O.", "The structure's symmetry forbids piezoelectricity."]}, "run_times": {"this_property": ["r²SCAN DFPT Γ-point phonons, permittivity and Born charges with their ground state (22 atoms, 4×4×4 k-mesh, further k-points of its own for the field's response): 1.7 min on 4 vCPUs (AMD EPYC 9R45)."]}}